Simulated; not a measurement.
{"formula": "ScHfAu6", "space_group": "C2/m", "property": "orbital make-up of the electronic states", "method": {"name": "r²SCAN, with Löwdin's projections of the states", "program": "our DFT code", "known_error": "In our tests on 61 crystals, our DFT code and VASP agreed within 0.05 eV on a centre and 1 point on a share nine times in ten, but another choice of orbitals often changes a share by 10 to 60% of itself, and typically moves a centre by 0.1 eV, or by 0.3 for an early metal's d and 0.7 for a metal's p."}, "notes": ["Our DFT code projects the states on free atoms' orbitals, made orthogonal by Löwdin's method, and our own script averages over energy, so counts and shares are approximate.", "A shell's centre is the mean energy of the middle 80% of its filled states, over all its element's atoms, and its marks are the means around their 10% and 90% points. Its count includes its share of the bonds, so a formally empty shell has one too.", "Energies are from the Fermi level, and states are counted down to −12 eV, or −17 for Sc 3d and Hf 5d. A shell may have gaps between its marks, so its centre is a mean and needn't be a level. Weight in a distant band can pull a mark far out, and the centre too.", "Densities of states are of both spins, and are converged to about 5%, except beside narrow peaks and in dips. Those at the Fermi level are averaged over about 0.1 eV, so beside a steep edge they take in its tail.", "The rest of the states lies in shells that aren't named, such as most elements' outer s, or in no orbital, as between the atoms. Most metals' empty p shells aren't projected on, so their neighbours' counts and shares take in part of that weight.", "The d shell of Sc is wide enough to take in part of the neighbours' states, so its weight in the filled states and at the Fermi level can be too high.", "These states are calculated without spin–orbit coupling, which would split Au 5d and Hf 5d."], "caution": "The crystal's structure or ground state is in some doubt; see the notes after the results.", "values": {"filled_shells": {"Sc 3d": {"electrons_per_atom": 1.9, "centre_eV": -2.83, "lower_mark_eV": -6.5, "upper_mark_eV": -0.3}, "Hf 5d": {"electrons_per_atom": 3.1, "centre_eV": -3.32, "lower_mark_eV": -6.9, "upper_mark_eV": -0.4}, "Au 5d": {"electrons_per_atom": 9.6, "centre_eV": -4.98, "lower_mark_eV": -6.7, "upper_mark_eV": -3.2}}, "states_at_the_fermi_level_per_eV_per_atom": 0.39, "mean_states_per_eV_per_atom_in_ranges_from_the_fermi_level": {"−1.5 to 0 eV": 0.41, "−0.3 to 0 eV": 0.4, "0 to 0.3 eV": 0.4, "0 to 1.5 eV": 0.45}, "shares_at_the_fermi_level_percent": {"Hf 5d": 28, "Sc 3d": 24, "Au 5d": 16, "the rest": 33}, "states_at_the_fermi_level_per_eV_per_atom_of_its_element": {"Sc 3d": 0.74, "Hf 5d": 0.86, "Au 5d": 0.081}}, "structure": {"cell": {"a": 8.981, "b": 4.271, "c": 8.537, "beta": 118.35}, "sites": [["Sc", "2a", 0, 0, 0], ["Hf", "2c", 0, 0, 0.5], ["Au", "4i", 0.249, 0, 0.3758], ["Au", "4i", 0.2512, 0, 0.8738], ["Au", "4i", 0.4974, 0, 0.251]], "relaxed_in": "r²SCAN", "starting_structure": "a calculated one from the Alexandria database"}, "ground_state": {"method": "r²SCAN", "program": "our DFT code", "energy_above_hull_meV_per_atom": 58, "magnetic_order": "none"}, "notes_on_the_results": {"notes": ["Within 1.5 eV of the Fermi level the density of states, per eV and atom and averaged over about 0.1 eV, is highest (0.66) at the upper end of that range. Within 1.5 eV of the Fermi level it is lowest (0.25) at the lower end of that range.", "The remaining notes are on the crystal's structure and ground state.", "Another structure of this formula, one from OQMD in space group Pmm2, lies 54 meV per atom below the crystal."]}, "run_times": {"this_property": ["Our DFT code, r²SCAN single point with density of states (8 atoms, 10×10×10 k-mesh, 18×18×18 k-mesh for the density of states): 3.0 min on 16 vCPUs (Intel Xeon)."]}}